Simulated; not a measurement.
{"formula": "CaSi2", "space_group": "R-3m", "property": "dilute substitutional solute", "of": {"solute": "Sn"}, "method": {"name": "r²SCAN supercell, relaxed in a fixed cell and corrected for its strain", "program": "dft", "known_error": "In pure non-magnetic metals, plain r²SCAN missed 22 measured heats of solution by 0.13 eV on average and up to 0.5, 32 changes of volume by 0.6 Å³ and up to 3.8, with transition metals' the worst, and 18 bindings with a vacancy by 0.07 eV and up to 0.2, and all three heats at saturation were 0.3 to 0.7 eV too high; no compound was checked."}, "notes": ["One atom of Sn took the place of one of Si or Ca in a supercell of 48 atoms that repeats every 10.3 Å, and the atoms were relaxed in the fixed cell. Each of two unlike sites was calculated.", "Only the kinds of vacancy beside the solute were calculated, and the host's commonest may be another."], "values": {"replaces": "Si", "heat_of_solution_from_its_element_eV": 0.21, "chemical_potential_of_the_replaced_atom_for_that_heat_from_its_element_eV": -0.07, "heat_of_solution_at_saturation_eV": 0.48, "change_of_volume_Å3_per_solute_atom": 12.9, "strongest_binding_with_a_neighbouring_vacancy_eV": 0.64, "that_vacancy_is_of": "Si"}, "structure": {"cell": {"a": 3.837, "c": 15.823}, "sites": [["Ca", "3a", 0, 0, 0], ["Si", "6c", 0, 0, 0.197]], "relaxed_in": "r²SCAN", "starting_structure": "a calculated one from the Materials Project"}, "ground_state": {"method": "r²SCAN", "program": "dft", "energy_above_hull_meV_per_atom": 0, "magnetic_order": "none"}, "notes_on_the_results": {"notes": ["Its heat of solution on Si is 0.21 eV, counted from grey Sn (space group Fd-3m). That is for the growth of the host that favours the solute most, with a chemical potential, counted from the element at 0 K, of −0.07 eV for Si, in equilibrium with solid Ca₃Si₄ from the Materials Project. The heat would be 1.15 eV on Ca, in the growth that favours each. So those differences needn't be site preferences. The Sn prefers the site of Si to that of Ca by 1.08 eV where the host is grown poorest in Si, and the site of Si to that of Ca by 0.88 eV where it is poorest in Ca. At saturation the heat on Si is 0.48 eV, with chemical potentials, counted from the elements at 0 K, of −0.21 eV for Sn and 0.00 eV for Si, in equilibrium with elemental Si and solid CaSn from the Materials Project. The higher the heat at saturation, the less dissolves. r²SCAN puts grey tin about 0.1 eV too low beside the metal, which raises a heat that is counted from it.", "With the Sn on Si, relaxing moves the nearest atoms: 3 Si by 0.16 Å outwards. The Sn ends 0.08 Å off the site, and as nearest neighbours has 3 Si at 2.60 Å and 3 Ca at 3.12 Å. By the cell's stress and the host's bulk modulus, each atom of Sn would swell the crystal by 12.9 Å³, or 57% of a mean atom's volume. For the fixed cell's strain, 0.02 eV has been taken off its energy there. This state has no moments, and no run started with one on the solute.", "On Ca the Sn would change the volume by −2.5 Å³, and has 8 Si at 3.13 to 3.19 Å.", "Its binding energy with a vacancy of Si at 2.41 Å is 0.64 eV, so they attract. There the Sn, which is on Si, moves 1.38 Å towards the empty site, which is 57% of the way. That is counted from the solute and the vacancy in cells of their own, with every cell corrected for its strain.", "No site between the atoms was calculated. Each cell was relaxed again after the Sn, or a lone vacancy's neighbour, had been pushed 0.3 Å off its place, so that no symmetry could hold it. That gained no more than 0.02 eV. A lower form may still have been missed. Zero-point motion and the entropy of vibrations are left out."]}, "run_times": {"this_property": ["Choice of a supercell: 4 s on 16 vCPUs (AMD EPYC).", "r²SCAN single point (3 atoms, 2,800 k-points): 15 s on 16 vCPUs (AMD EPYC).", "r²SCAN single point, 6 runs: from 14 s (3 atoms, 2,800 k-points) to 88 s (47 atoms, 175 k-points) on 16 vCPUs (AMD EPYC), summing to 4.1 min.", "r²SCAN relaxation in a fixed cell, 12 runs (3×3×3 k-mesh): from 13 s (48 atoms, 4 steps) to 75 s (47 atoms, 8 steps) on 16 vCPUs (AMD EPYC), summing to 7.3 min.", "Together these used 3.1 vCPU-hours.", "Its runs, timed or not, include those on the perfect crystal, but not any shared ones behind its elements' energies and its competing phases."]}}